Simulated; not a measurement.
{"formula": "BaTiO3", "space_group": "P4mm", "property": "the elastic constants, and the bulk, shear and Young's moduli", "method": {"name": "small strains, starting from the crystal as relaxed in revPBE+D3", "program": "our DFT code", "run_in": "revPBE+D3", "as_run": ["Our DFT code strained the relaxed crystal, in revPBE+D3."], "in_general": "The cell is strained slightly along each independent direction, its atoms are relaxed, and the elastic constants are read from the stresses, in the ground state's own method and magnetic order. The moduli are Hill's means for a dense polycrystal at 0 K. They say how a perfect crystal gives at first, and nothing of when it yields or breaks. Our DFT code, VASP or ABINIT gives the forces and stresses, and our own scripts fit the constants to them. Outside our DFT code they also relax the atoms, and they correct VASP's stress for its cutoff."}, "notes": ["Our DFT code strained the relaxed crystal, in revPBE+D3."], "caution": "Some of these results are doubtful; see the notes after them.", "values": {"bulk_modulus_in_GPa": null, "shear_modulus_in_GPa": null, "Young's_modulus_in_GPa": null}, "structure": {"cell": {"a": 3.975, "c": 4.094}, "sites": [["Ba", "1a", 0, 0, 0], ["Ti", "1b", 0.5, 0.5, 0.4828], ["O", "1b", 0.5, 0.5, 0.0347], ["O", "2c", 0.5, 0, 0.5218]], "relaxed_in": "revPBE+D3", "starting_structure": "a measured one from the Crystallography Open Database"}, "notes_on_the_results": {"notes": ["Stiffness: no reliable result. Two cells with opposite strains lie on average 0.64 meV per atom lower than they would if their stress were linear in the strain, so the stresses give no reliable elastic constants. That happens where the atoms are about to shift off their places, and any strain of that kind tips them.", "A linear fit to the stresses all the same gives, in GPa, C₁₁ = 276, C₁₂ = 99.8, C₁₃ = 80.6, C₃₃ = 120, C₄₄ = 78.6, C₆₆ = 121 (atoms relaxed under strains of about 1%, x along a and y in the plane of a and b). Hill's mean of those gives a bulk modulus of 121 GPa and a shear modulus of 77.4 GPa. These numbers may be far off, and don't count as results."]}, "run_times": {"this_calculation": ["Our DFT code, revPBE+D3 relaxation in a fixed cell for the elastic constants, 5 runs (5 atoms, 250 k-points): from 2 s (1 step) to 20 s (9 steps) on 4 vCPUs (AMD EPYC), summing to 52 s."]}}